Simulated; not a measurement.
{"formula": "AgCuSe3", "space_group": "C2/c", "property": "band gap", "method": {"name": "HSE06, without phonons or spin–orbit coupling", "program": "dft", "known_error": "In our tests HSE06 closed several narrow gaps, of up to 0.3 eV, and an optical one of 0.75 eV. A zero can also be false where the real crystal has a lower symmetry."}, "notes": ["The calculation keeps the crystal's symmetry, so it could miss a gap that needs orbitals or charges to order, or atoms to pair."], "values": {"band_gap_eV": 0.0}, "structure": {"cell": {"a": 8.521, "b": 14.604, "c": 8.411, "beta": 120.08}, "sites": [["Ag", "4e", 0, -0.0064, 0.25], ["Ag", "4e", 0, 0.6455, 0.25], ["Cu", "8f", 0.1599, 0.3454, 0.3977], ["Se", "8f", 0.0345, 0.1208, 0.5081], ["Se", "8f", 0.0724, 0.275, 0.0677], ["Se", "8f", 0.1319, 0.4985, 0.9882]], "relaxed_in": "r²SCAN", "starting_structure": "a calculated one from the Alexandria database"}, "ground_state": {"method": "r²SCAN", "program": "dft", "energy_above_hull_meV_per_atom": 112, "band_gap_eV": 0.0, "magnetic_order": "none"}, "run_times": {"this_property": ["HSE06 single point with band energies (20 atoms, 32 k-points, bands at 8 k-points): 4.5 min on 32 vCPUs (AMD EPYC).", "HSE06 single point (20 atoms, 32 k-points): 2.3 min on 32 vCPUs (AMD EPYC).", "Together these used 3.6 vCPU-hours."]}}